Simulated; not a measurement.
{"formula": "Li2Mg2(SO4)3", "space_group": "Pbcn", "property": "doping limits", "method": {"name": "r²SCAN supercells of the charged native defects, at one k-point, corrected for their size, and set against HSE06's band edges", "program": "VASP 6.6.1, with our DFT code for the band edges and the permittivity, and pydefect 0.10.1 for the correction", "known_error": "Where two crystals' limits differed by 0.75 eV or more, the one with the lower value had reached the higher measured carrier density in 26 of 26 p-type pairs, mostly against three oxides, and 36 of 47 n-type ones, and in wide gaps the limits can be too hopeful by 0.7 eV or more."}, "notes": ["The limits are from vacancies of Li, Mg, S and O; the vacancy of a whole SO₄ ion; interstitial Li, Mg, S and O; the antisites O on Li, O on Mg, O on S, Li on O, Mg on O, Mg on Li, S on O, S on Li, S on Mg, Li on Mg, Li on S and Mg on S. Of the sites of O, only three were calculated. Net charges are in brackets, with any spin. With its electrons paired, each is taken at its usual charges, or, if it has none, at growing charges of both signs, up to one that is too great for it, and beyond 4 only as far as its ions' full charges lead. Unpaired electrons are tried where one of those states has a level for them. A listed state needn't be the defect's stable one anywhere in the gap, and at a high charge may include carriers that the host traps beside it. No molecular ion was calculated as an interstitial. The supercell has 76 atoms, and its images lie 8.6 Å apart. There, at one mean-value k-point, away from Γ, VASP relaxed 181 defect structures with PBEsol, and then, with r²SCAN, each defect's best at each charge that it held. A relaxation stops, often at its first step in the second functional, once it is predicted to gain under 4 meV more in the first or 8 meV in the second, and that gain is counted. One that runs out of steps may have up to 50 meV left. The size correction (after Kumagai and Oba) uses a static permittivity of 5.2 to 5.5 by axis.", "A limit is the Fermi level at which the first of these native defects costs nothing, and says nothing of whether a dopant dissolves or is shallow.", "The remaining notes are on the crystal's structure and ground state.", "The gap in r²SCAN is typically 20 to 30% too narrow, by our tests."], "caution": "Some of these results are doubtful; see the notes after them.", "structure": {"cell": {"a": 12.143, "b": 8.56, "c": 8.707}, "sites": [["Li", "8d", 0.1808, 0.2146, 0.2233], ["Mg", "8d", 0.1106, 0.2542, 0.5417], ["S", "4c", 0, 0.4528, 0.25], ["S", "8d", 0.1484, 0.1049, 0.8953], ["O", "8d", 0.0353, 0.1483, 0.9305], ["O", "8d", 0.0629, 0.4535, 0.6412], ["O", "8d", 0.0786, 0.3491, 0.332], ["O", "8d", 0.16, 0.0672, 0.3925], ["O", "8d", 0.1819, 0.1671, 0.7432], ["O", "8d", 0.2226, 0.1697, 0.015]], "relaxed_in": "r²SCAN", "starting_structure": "a measured one from the Crystallography Open Database"}, "values": {"host_band_gap_eV": 7.77, "p_type_limit_above_valence_band_eV": 1.24, "n_type_limit_below_conduction_band_eV": null, "growth_for_these_limits": "the best for each doping", "are_only_lower_bounds": true}, "ground_state": {"method": "r²SCAN", "program": "our DFT code", "energy_above_hull_meV_per_atom": 0, "magnetic_order": "none"}, "notes_on_the_results": {"notes": ["Aligned by the mean electrostatic potential, HSE06's valence-band top lies 0.87 eV below r²SCAN's, and its conduction-band bottom 0.40 eV above r²SCAN's, whose gap is 6.50 eV with the supercell's settings. The chemical potentials are bounded by the crystal's competing phases, calculated in our DFT code with r²SCAN at 0 K, and by O₂ at 1000 K and 1 bar, with free energies from CODATA and the NIST-JANAF tables. Any lower form of its own formula is ignored.", "p-type limit: 1.24 eV, counted from the valence-band top into the gap. With the Fermi level there, interstitial Li (+) costs nothing. This is in the growth that favours p-type doping most, with chemical potentials, counted from the elements at 0 K, of −4.06 eV for Li, −6.45 eV for Mg, −1.89 eV for S and −1.10 eV for O, in equilibrium with O₂ gas at 1000 K and 1 bar, solid MgSO₄ from the Materials Project and solid MgS₂O₇ from the Materials Project.", "In that growth, with the Fermi level at the valence-band top, the formation energies, in the order in which the donors would pin it, are −1.24 eV for interstitial Li (+), −1.10 eV for Mg on Li (+), −1.32 eV for interstitial Mg (2+), −1.18 eV for the SO₄ vacancy (2+), −1.25 eV for Li on O (3+), −0.78 eV for Li on O (2+, spin 1/2), −0.67 eV for the O vacancy (2+), −0.24 eV for Mg on O (4+), −0.09 eV for Mg on O (3+, spin 1/2), 1.17 eV for S on Li (3+), 1.97 eV for interstitial S (4+), 1.02 eV for Mg on O (2+), 0.61 eV for Li on O (+), 1.86 eV for interstitial S (3+, spin 1/2), 1.46 eV for S on Mg (2+), 1.62 eV for S on Li (2+, spin 1/2), 1.73 eV for S on O (2+), 0.89 eV for the O vacancy (+, spin 1/2), 2.78 eV for S on Mg (+, spin 1/2), 3.06 eV for S on O (+, spin 1/2), 12.63 eV for O on S (4+), 10.33 eV for O on S (3+, spin 1/2), 7.44 eV for O on S (2+), 3.82 eV for O on Li (+), 4.44 eV for the SO₄ vacancy (+, spin 1/2), 4.50 eV for interstitial Mg (+, spin 1/2), 5.60 eV for Mg on O (+, spin 1/2) and 6.87 eV for O on S (+, spin 1/2). Where a defect costs more at a greater charge, by these energies it never takes that charge with the Fermi level in the gap. For a lower form of the O vacancy (2+), a lower form of interstitial S (4+), a lower form of Mg on O (4+) and S on O (4+) there is only a rough estimate from PBEsol, by which each would pin the Fermi level later. Interstitial Li (+) has 5 O at 1.94 to 2.15 Å.", "n-type limit: not settled, since a calculation gave no energy for Mg on S (4−), which might pin first. The structures that did settle put it at 3.42 eV or more, counted from the conduction-band bottom into the gap. With the Fermi level at that value, the Li vacancy (−) costs nothing. This is with chemical potentials, counted from the elements at 0 K, of −2.59 eV for Li, −3.67 eV for Mg, 0.00 eV for S and −2.28 eV for O, in equilibrium with elemental S, solid Li₂SO₄ from the Materials Project and solid MgO from the Materials Project.", "In that growth, with the Fermi level at the conduction-band bottom, the formation energies, in the order in which the acceptors would pin it, are −3.42 eV for the Li vacancy (−), −3.31 eV for Li on Mg (−), −5.22 eV for the Mg vacancy (2−), −2.67 eV for S on O (2−), −2.67 eV for interstitial O (2−), −1.28 eV for O on Li (2−, spin 1/2), −2.89 eV for Li on S (5−), −2.20 eV for Li on S (4−, spin 1/2), −0.77 eV for O on Mg (2−), −0.10 eV for S on O (−, spin 1/2), 0.31 eV for Li on O (3−), 0.53 eV for the Mg vacancy (−, spin 1/2), 2.65 eV for O on S (4−), 0.67 eV for Li on O (−), 1.51 eV for Li on O (2−, spin 1/2), 0.90 eV for interstitial O (−, spin 1/2), 4.23 eV for O on S (3−, spin 1/2), 3.09 eV for Mg on O (2−), 1.68 eV for O on Li (−), 6.35 eV for O on S (2−), 3.58 eV for O on Mg (−, spin 1/2) and 9.14 eV for O on S (−, spin 1/2). Where a defect costs more at a greater charge, by these energies it never takes that charge with the Fermi level in the gap. For the S vacancy (6−), O on Li (3−), O on Mg (4−), O on Mg (3−), a lower form of O on S (4−), O on S (6−), O on S (8−), a lower form of O on S (3−, spin 1/2), a lower form of Li on S (5−), Mg on O (4−), Mg on O (−) and S on O (4−) there is only a rough estimate from PBEsol, by which each would pin the Fermi level later. Around the Li vacancy (−), its 4 nearest O (at first 1.92 to 1.96 Å away) move about 0.1 Å outwards.", "HSE06 often falls short in a gap this wide. DD-RSH-CAM, a hybrid whose exact exchange follows the crystal's screening in r²SCAN, puts the band edges 11.0 eV apart, by our DFT code and without spin–orbit coupling. In oxides that is often 0.5 eV or more too wide. With its edges in place of HSE06's, the same defects would give a p-type limit of 3.56 eV. That can't be trusted across so large a difference, but the limits from HSE06 are probably too hopeful.", "Interstitial S (6+), interstitial S (5+), O on Li (3+), O on Li (2+), O on Mg (2+), O on Mg (+), S on O (6+), S on O (5+), S on Li (5+), S on Li (4+), S on Mg (4+) and S on Mg (3+) are left out, since each doesn't hold that charge here, and takes electrons from the valence band or from distant atoms. Whether a defect holds a charge was tested only in PBEsol or r²SCAN, so a state that is left out might be held with the Fermi level between r²SCAN's band edge and HSE06's. One of the runs for each of O on Mg (4−), O on S (2−) and O on S (6−) gave no usable energy, so a cheaper form may have been missed. A hole or an electron in a wide orbital that is made of a band's own states is taken to move with that band's edge from r²SCAN to HSE06. The formation energies above include that change, which is 1.73 eV for O on S (4+)."]}, "run_times": {"this_property": ["Our DFT code, r²SCAN single point (76 atoms, 18 k-points): 9 s on 16 vCPUs (AMD EPYC).", "Our DFT code, HSE06 single point (76 atoms, 8 k-points): 5.8 min on 32 vCPUs (Intel Xeon).", "Our DFT code, r²SCAN single point with band energies (76 atoms, 24 k-points, bands at 4 k-points): 12 s on 16 vCPUs (AMD EPYC).", "Our DFT code, r²SCAN DFPT Γ-point phonons, permittivity and Born charges with their ground state (76 atoms, 18 k-points, further k-points of its own for the field's response): 9.7 min on 16 vCPUs (Intel Xeon).", "pydefect, finite-size charge corrections, 228 runs: 2 to 4 s each on 4 vCPUs, summing to 8.5 min.", "Our DFT code, r²SCAN DFPT permittivity and Born charges with their ground state (76 atoms, 18 k-points, further k-points of its own for the field's response): 1.8 min on 16 vCPUs (Intel Xeon).", "Our DFT code, RPA@r²SCAN dielectric matrix at one q-point with its ground state (76 atoms, 1 k-point, 3,775 empty bands, 100 eV screening cutoff): 8.0 min on 16 vCPUs (Intel Xeon).", "Our DFT code, DD-RSH-CAM single point (76 atoms, 8 k-points): 7.5 min on 32 vCPUs (Intel Xeon).", "Its runs, timed or not, include those on the perfect crystal, and any on an element, but not those behind its hull of competing phases."]}}